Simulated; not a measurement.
{"formula": "BaTe", "space_group": "Fm-3m", "property": "the gap and the moments in a hybrid functional", "method": {"name": "a hybrid functional, starting from the crystal as relaxed in r²SCAN+rVV10", "program": "dft", "settings": {"hybrid": "B3LYP"}, "run_in": "B3LYP", "as_run": ["The DFT code calculated the crystal as relaxed in r²SCAN+rVV10, with no atom moved, in B3LYP, which has 20% exact exchange at every range, with parameters fitted to molecules."], "in_general": "Bands and any moments are made self-consistent in the hybrid from the ground state's magnetic order, with atoms held and without spin–orbit coupling. The less a crystal screens, the more exact exchange it needs. In our tests against 125 nonmagnetic solids' measured gaps, HSE06 was mostly nearer where PBE0 gave under 5 eV, which averaged 0.5 too wide. PBE0 was nearer above. Beyond 6.5 eV both fell short. The DFT code gives the levels and the moments, and our own scripts find the band edges among them.", "caveats": ["Spin–orbit coupling, which is left out, may narrow this gap. In our tests on 257 tellurides, pooled over methods from PBE and r²SCAN to hybrids and G₀W₀, it took 0.2 eV off the gap in the median, and up to 0.6."]}, "notes": ["The DFT code calculated the crystal as relaxed in r²SCAN+rVV10, with no atom moved, in B3LYP, which has 20% exact exchange at every range, with parameters fitted to molecules."], "structure": {"cell": {"a": 7.016}, "sites": [["Ba", "4a", 0, 0, 0], ["Te", "4b", 0.5, 0.5, 0.5]], "relaxed_in": "r²SCAN+rVV10", "starting_structure": "a measured one from the Crystallography Open Database"}, "values": {"band_gap_by_B3LYP_in_eV": 2.81}, "notes_on_the_results": {"notes": ["Band gap (B3LYP): 2.81 eV, indirect, from Γ to X. The least direct gap is 3.20 eV, at X. Spin–orbit coupling, which is left out, may narrow this gap. In our tests on 257 tellurides, pooled over methods from PBE and r²SCAN to hybrids and G₀W₀, it took 0.2 eV off the gap in the median, and up to 0.6. r²SCAN+rVV10's own gap is 1.91 eV, and its least direct gap is 2.28 eV."]}, "run_times": {"this_calculation": ["B3LYP single point with band energies (2 atoms, 5×5×5 k-mesh, bands at 1 k-point): 7 s on 16 vCPUs (AMD EPYC)."]}}